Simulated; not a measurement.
{"material": "amorphous Hf₀.₉Zr₀.₁O₂ on Si", "family": "amorphous insulators on silicon, germanium and other cubic channels", "design": {"channel": "Si", "host": "Hf", "guest": "Zr", "share": 0.1, "nitrogen": 0}, "what": "one periodic stack of amorphous Hf₀.₉Zr₀.₁O₂ and Si(001), with two interfaces", "formula": "Hf33Zr4O90Si88", "method": "A stack is periodic, with two abrupt interfaces on Si(001), and has no native oxide, interlayer, hydrogen or fixed charge. The insulator has just enough extra anions to take the electrons of the faces' cut bonds. The insulator was melted and quenched between the faces by the learned potential PET-MAD, with every mass set to 25 u, under restraints that keep the channel whole, its back bonds free of anions, the anions apart and the film unpolarised. Then r²SCAN relaxed it for up to about eight steps at one k-point, with the channel's inner planes held, and lined up the two sides by the potentials at their atoms. The insulator's edges are medians over 6 cells of the glass alone, which PET-MAD quenched and r²SCAN relaxed. They are from PBE0 with 1/ε∞ of exact exchange, in one snapshot of PET-MAD's zero-point and 300 K vibrations. The channel's edges are HSE06's at r²SCAN's lattice, with the valence edge raised as spin–orbit coupling raises r²SCAN's. The code is our DFT code, but for the channel's lattice and spin–orbit shift and the glass's ε∞, which are VASP's.", "check_against_measurements": {"summary": "This method failed its check, against internal photoemission from one group on 12 channels and photoemission from seven groups on silicon. Between channels, a change in the insulator's conduction edge over the channel's valence edge was 0.68 eV off (root mean square), where 0.5 was allowed and predicting no change gives 0.70. A change of insulator was 0.69 eV off for electrons, against 0.64, and 0.87 for holes, against 0.92. Without silica, both were about twice as far off as predicting no change. Against internal photoemission, the conduction edges of insulators other than silica lay 0.5 eV too low on silicon, on average, and 0.5 eV too high on germanium. Barriers for holes were 0.7 eV too high on average, and Al₂O₃'s and HfO₂'s on silicon 0.9 to 2.3 eV too high. Nine of the alloy channels weren't compared, SiGe among them. The channel's gap, which the barrier for electrons subtracts, is unchecked, as are the density, the permittivity and the bonds.", "properties": {}}, "caveats": ["The potential feels no long-range field, and it sets where the ions near the interface end up, and so the interface's dipole. Melting eight pairs again in r²SCAN moved their mean barriers by up to 0.7 eV, and the standard errors leave that out.", "A stack has a gap if r²SCAN gives it over 0.3 eV at its one k-point. The others are averaged in, and the mean is unsound if they are the majority.", "By our own rule, a cell is partly crystallised if its cations' strongest Bragg peak is over half a perfect crystal's. Glassy ones have 0.15 to 0.4 of it, and some lie between.", "The hybrid's gaps of these glasses can miss those of real films by about 2 eV either way. Silica's is 9.9 eV against a measured 8.9 (Afanas'ev and Stesmans, 2000)."], "against_photoemission": "This very pair wasn't compared. In the check's HfO₂ on Si, the insulator's conduction edge over the channel's valence edge is 0.65 eV below the median of 3 series of measurements (whose values span 0.1 eV), and the barrier for holes is 1.12 eV above the median of 6 series of measurements (whose values span 0.6 eV). In the check's Hf₀.₉Si₀.₁O₂ on Si, the insulator's conduction edge over the channel's valence edge is 0.25 eV below one group's measured value, and the barrier for holes is 0.63 eV above one group's measured value. This design may miss by another amount.", "this_stack": {"electron_barrier_ev": 1.404, "hole_barrier_ev": 3.603, "r2scan_gap_at_one_k_point_ev": 1.293}, "mean_of_all_stacks": {"electron_barrier_ev": 1.395, "hole_barrier_ev": 3.613, "percent_with_a_gap": 100.0}, "partly_crystallised": false, "strongest_bragg_peak_of_the_cations": 0.342, "mean_atom_of_the_channel_faces": {"bonds_to_insulator_anions": 2.062, "bonds_to_insulator_cations": 0.0, "bonds_along_the_face": 0.0, "share_with_under_four_bonds": 0.0}, "largest_force_left_ev_angstrom": 0.109, "quench_ps": 13.8, "structure_from_learned_potential": {"lattice_angstrom": [[10.88, 0.0, 0.0], [0.0, 10.88, 0.0], [0.0, 0.0, 29.368]], "sites_fractional": [["Si", 0.0208, 0.0324, 0.4608], ["Si", 0.2511, 0.2187, 0.4616], ["Si", 0.0353, 0.5203, 0.467], ["Si", 0.2505, 0.7274, 0.4682], ["Si", 0.5313, 0.0148, 0.4637], ["Si", 0.7187, 0.2397, 0.4643], ["Si", 0.5178, 0.527, 0.4589], ["Si", 0.7402, 0.7173, 0.463], ["Si", 0.1395, 0.3748, 0.4207], ["Si", 0.3862, 0.1131, 0.4148], ["Si", 0.1301, 0.8736, 0.4226], ["Si", 0.3803, 0.635, 0.4137], ["Si", 0.6184, 0.3754, 0.4153], ["Si", 0.8721, 0.1366, 0.4183], ["Si", 0.6394, 0.8728, 0.4188], ["Si", 0.8861, 0.6165, 0.4181], ["Si", 0.0041, 0.2573, 0.3724], ["Si", 0.2503, 0.9943, 0.3714], ["Si", 0.0032, 0.7519, 0.3728], ["Si", 0.2536, 0.5021, 0.371], ["Si", 0.4979, 0.2494, 0.3693], ["Si", 0.7555, 0.003, 0.3714], ["Si", 0.507, 0.7592, 0.3701], ["Si", 0.7531, 0.4979, 0.3712], ["Si", 0.125, 0.125, 0.3242], ["Si", 0.375, 0.375, 0.3242], ["Si", 0.125, 0.625, 0.3242], ["Si", 0.375, 0.875, 0.3242], ["Si", 0.625, 0.125, 0.3242], ["Si", 0.875, 0.375, 0.3242], ["Si", 0.625, 0.625, 0.3242], ["Si", 0.875, 0.875, 0.3242], ["Si", 0.0, 0.0, 0.2778], ["Si", 0.25, 0.25, 0.2778], ["Si", 0.0, 0.5, 0.2778], ["Si", 0.25, 0.75, 0.2778], ["Si", 0.5, 0.0, 0.2778], ["Si", 0.75, 0.25, 0.2778], ["Si", 0.5, 0.5, 0.2778], ["Si", 0.75, 0.75, 0.2778], ["Si", 0.125, 0.375, 0.2315], ["Si", 0.375, 0.125, 0.2315], ["Si", 0.125, 0.875, 0.2315], ["Si", 0.375, 0.625, 0.2315], ["Si", 0.625, 0.375, 0.2315], ["Si", 0.875, 0.125, 0.2315], ["Si", 0.625, 0.875, 0.2315], ["Si", 0.875, 0.625, 0.2315], ["Si", 0.0, 0.25, 0.1852], ["Si", 0.25, 0.0, 0.1852], ["Si", 0.0, 0.75, 0.1852], ["Si", 0.25, 0.5, 0.1852], ["Si", 0.5, 0.25, 0.1852], ["Si", 0.75, 0.0, 0.1852], ["Si", 0.5, 0.75, 0.1852], ["Si", 0.75, 0.5, 0.1852], ["Si", 0.125, 0.125, 0.1389], ["Si", 0.375, 0.375, 0.1389], ["Si", 0.125, 0.625, 0.1389], ["Si", 0.375, 0.875, 0.1389], ["Si", 0.625, 0.125, 0.1389], ["Si", 0.875, 0.375, 0.1389], ["Si", 0.625, 0.625, 0.1389], ["Si", 0.875, 0.875, 0.1389], ["Si", 0.0005, 0.9989, 0.0908], ["Si", 0.2463, 0.2558, 0.0918], ["Si", 0.9993, 0.4979, 0.0908], ["Si", 0.2479, 0.7529, 0.0904], ["Si", 0.4995, 0.9987, 0.0913], ["Si", 0.752, 0.2492, 0.0909], ["Si", 0.4976, 0.4993, 0.0932], ["Si", 0.7479, 0.7526, 0.0918], ["Si", 0.1244, 0.3775, 0.0408], ["Si", 0.3712, 0.1274, 0.0481], ["Si", 0.1224, 0.8761, 0.0413], ["Si", 0.3681, 0.6169, 0.0458], ["Si", 0.6245, 0.3779, 0.0473], ["Si", 0.8767, 0.1234, 0.0428], ["Si", 0.6215, 0.8738, 0.0425], ["Si", 0.8736, 0.6265, 0.0463], ["Si", 0.0229, 0.2267, 0.9958], ["Si", 0.235, 0.0256, 0.998], ["Si", 0.9968, 0.7415, 0.9962], ["Si", 0.2202, 0.5309, 0.9931], ["Si", 0.4948, 0.2545, 0.0033], ["Si", 0.7734, 0.9752, 0.9974], ["Si", 0.5112, 0.7182, 0.0012], ["Si", 0.7285, 0.5221, 0.0009], ["O", 0.9149, 0.0696, 0.6132], ["O", 0.2574, 0.8272, 0.6116], ["O", 0.6412, 0.3696, 0.7675], ["O", 0.7642, 0.4285, 0.8578], ["O", 0.1316, 0.1258, 0.9762], ["Hf", 0.7104, 0.2344, 0.724], ["O", 0.7481, 0.8279, 0.6162], ["O", 0.8058, 0.7532, 0.5112], ["O", 0.8507, 0.2424, 0.7729], ["O", 0.427, 0.1862, 0.766], ["O", 0.9763, 0.7687, 0.8603], ["Hf", 0.1557, 0.4547, 0.7069], ["O", 0.2346, 0.0107, 0.5508], ["O", 0.8081, 0.5542, 0.7622], ["Hf", 0.0627, 0.4617, 0.5803], ["O", 0.2352, 0.5922, 0.8494], ["Zr", 0.3367, 0.5553, 0.5551], ["Hf", 0.6292, 0.6394, 0.7586], ["Hf", 0.6091, 0.6851, 0.6378], ["O", 0.2021, 0.2521, 0.7922], ["Hf", 0.2879, 0.1978, 0.575], ["O", 0.6112, 0.8229, 0.7767], ["O", 0.8412, 0.293, 0.6827], ["O", 0.4219, 0.7637, 0.8468], ["O", 0.7414, 0.9996, 0.9426], ["O", 0.2232, 0.5409, 0.7661], ["O", 0.6273, 0.1252, 0.4788], ["O", 0.3823, 0.2767, 0.6292], ["Hf", 0.3381, 0.1625, 0.8321], ["Zr", 0.3132, 0.6941, 0.7949], ["O", 0.6489, 0.6361, 0.8278], ["O", 0.7194, 0.7192, 0.6972], ["O", 0.1784, 0.8266, 0.7903], ["Hf", 0.0904, 0.9098, 0.8434], ["O", 0.5302, 0.9356, 0.8963], ["O", 0.6918, 0.0821, 0.6704], ["Hf", 0.0639, 0.1803, 0.8947], ["O", 0.9455, 0.7927, 0.7623], ["O", 0.5574, 0.2969, 0.6879], ["Hf", 0.0628, 0.911, 0.7328], ["O", 0.2775, 0.5469, 0.6664], ["O", 0.4397, 0.4906, 0.504], ["O", 0.1835, 0.8169, 0.6929], ["Hf", 0.746, 0.3947, 0.5699], ["O", 0.0825, 0.3964, 0.644], ["O", 0.6197, 0.6218, 0.9855], ["O", 0.1914, 0.8039, 0.8909], ["O", 0.4373, 0.7454, 0.9538], ["O", 0.0487, 0.6033, 0.6925], ["O", 0.2026, 0.3056, 0.8803], ["Hf", 0.8563, 0.8576, 0.9101], ["Hf", 0.0558, 0.0079, 0.5695], ["Hf", 0.292, 0.1655, 0.7098], ["Hf", 0.043, 0.1915, 0.766], ["O", 0.7606, 0.9257, 0.8481], ["Hf", 0.5431, 0.1643, 0.6373], ["O", 0.8797, 0.8704, 0.9839], ["O", 0.9766, 0.2658, 0.945], ["O", 0.6333, 0.2812, 0.5968], ["Hf", 0.11, 0.7228, 0.6355], ["O", 0.9048, 0.3424, 0.5924], ["O", 0.555, 0.564, 0.6871], ["Hf", 0.5112, 0.9831, 0.7595], ["O", 0.4858, 0.8205, 0.6258], ["O", 0.2465, 0.0549, 0.6578], ["O", 0.4536, 0.0517, 0.6942], ["Hf", 0.8516, 0.7261, 0.5751], ["O", 0.0367, 0.398, 0.7673], ["O", 0.5115, 0.4899, 0.9], ["O", 0.115, 0.2511, 0.7033], ["O", 0.751, 0.3248, 0.5083], ["Hf", 0.5978, 0.1036, 0.91], ["Hf", 0.3425, 0.8958, 0.6709], ["Hf", 0.4282, 0.4481, 0.6597], ["O", 0.4675, 0.5575, 0.603], ["O", 0.9543, 0.0577, 0.7037], ["Hf", 0.17, 0.4293, 0.8204], ["O", 0.6309, 0.6178, 0.4757], ["O", 0.683, 0.0767, 0.7671], ["O", 0.3764, 0.3714, 0.8286], ["O", 0.9627, 0.7162, 0.94], ["O", 0.4599, 0.5733, 0.7704], ["Hf", 0.3701, 0.3833, 0.9082], ["O", 0.0091, 0.8338, 0.5875], ["O", 0.9887, 0.0197, 0.7947], ["O", 0.2435, 0.5051, 0.938], ["O", 0.4379, 0.0662, 0.5918], ["O", 0.9589, 0.6071, 0.6076], ["O", 0.7127, 0.7393, 0.9023], ["O", 0.5861, 0.1734, 0.9714], ["O", 0.1281, 0.1343, 0.4703], ["Zr", 0.896, 0.6752, 0.7185], ["O", 0.3073, 0.978, 0.9532], ["Hf", 0.3665, 0.8529, 0.9094], ["O", 0.3215, 0.2299, 0.51], ["Hf", 0.8706, 0.4174, 0.807], ["O", 0.2398, 0.3976, 0.5648], ["O", 0.971, 0.9994, 0.5119], ["Hf", 0.0884, 0.6428, 0.893], ["O", 0.4333, 0.005, 0.8181], ["O", 0.4755, 0.9458, 0.5078], ["O", 0.7164, 0.5864, 0.5895], ["O", 0.0136, 0.5034, 0.8501], ["O", 0.3329, 0.3612, 0.7154], ["Hf", 0.3789, 0.9007, 0.563], ["Hf", 0.4611, 0.3792, 0.7691], ["O", 0.9829, 0.4804, 0.5169], ["Zr", 0.6801, 0.546, 0.8967], ["O", 0.7119, 0.1725, 0.8657], ["Hf", 0.8338, 0.966, 0.658], ["O", 0.1862, 0.0549, 0.7475], ["O", 0.322, 0.7416, 0.5193], ["O", 0.1986, 0.0601, 0.8608], ["O", 0.1737, 0.6151, 0.5823], ["O", 0.4027, 0.8403, 0.7343], ["O", 0.1081, 0.1853, 0.59], ["O", 0.7759, 0.4809, 0.9512], ["O", 0.4419, 0.2016, 0.8883], ["O", 0.9751, 0.2351, 0.8391], ["Hf", 0.6103, 0.81, 0.8476], ["O", 0.1203, 0.6417, 0.9853], ["Hf", 0.8108, 0.0893, 0.8207], ["Hf", 0.9843, 0.236, 0.6483], ["O", 0.4007, 0.333, 0.9715], ["O", 0.1491, 0.6178, 0.4795], ["O", 0.9724, 0.0082, 0.8896], ["O", 0.9549, 0.8253, 0.6748]]}, "structure_after_r2scan": {"lattice_angstrom": [[10.88, 0.0, 0.0], [0.0, 10.88, 0.0], [0.0, 0.0, 29.368]], "sites_fractional": [["Si", 0.0195, 0.0328, 0.4608], ["Si", 0.2484, 0.219, 0.4621], ["Si", 0.0359, 0.5196, 0.4666], ["Si", 0.2482, 0.7275, 0.4681], ["Si", 0.5301, 0.0154, 0.4635], ["Si", 0.7166, 0.2388, 0.4647], ["Si", 0.5183, 0.5282, 0.4593], ["Si", 0.7399, 0.7182, 0.4631], ["Si", 0.1394, 0.3746, 0.4208], ["Si", 0.3845, 0.1146, 0.4156], ["Si", 0.129, 0.8743, 0.423], ["Si", 0.38, 0.6355, 0.4144], ["Si", 0.6181, 0.3755, 0.4161], ["Si", 0.8712, 0.1371, 0.4188], ["Si", 0.6385, 0.8731, 0.4193], ["Si", 0.886, 0.6173, 0.4186], ["Si", 0.004, 0.2566, 0.3723], ["Si", 0.2503, 0.9949, 0.3714], ["Si", 0.0031, 0.7516, 0.3726], ["Si", 0.2535, 0.5024, 0.371], ["Si", 0.4979, 0.2494, 0.3694], ["Si", 0.7549, 0.0031, 0.3714], ["Si", 0.5068, 0.759, 0.3701], ["Si", 0.7527, 0.4979, 0.3713], ["Si", 0.125, 0.125, 0.3242], ["Si", 0.375, 0.375, 0.3242], ["Si", 0.125, 0.625, 0.3242], ["Si", 0.375, 0.875, 0.3242], ["Si", 0.625, 0.125, 0.3242], ["Si", 0.875, 0.375, 0.3242], ["Si", 0.625, 0.625, 0.3242], ["Si", 0.875, 0.875, 0.3242], ["Si", 0.0, 0.0, 0.2778], ["Si", 0.25, 0.25, 0.2778], ["Si", 0.0, 0.5, 0.2778], ["Si", 0.25, 0.75, 0.2778], ["Si", 0.5, 0.0, 0.2778], ["Si", 0.75, 0.25, 0.2778], ["Si", 0.5, 0.5, 0.2778], ["Si", 0.75, 0.75, 0.2778], ["Si", 0.125, 0.375, 0.2315], ["Si", 0.375, 0.125, 0.2315], ["Si", 0.125, 0.875, 0.2315], ["Si", 0.375, 0.625, 0.2315], ["Si", 0.625, 0.375, 0.2315], ["Si", 0.875, 0.125, 0.2315], ["Si", 0.625, 0.875, 0.2315], ["Si", 0.875, 0.625, 0.2315], ["Si", 0.0, 0.25, 0.1852], ["Si", 0.25, 0.0, 0.1852], ["Si", 0.0, 0.75, 0.1852], ["Si", 0.25, 0.5, 0.1852], ["Si", 0.5, 0.25, 0.1852], ["Si", 0.75, 0.0, 0.1852], ["Si", 0.5, 0.75, 0.1852], ["Si", 0.75, 0.5, 0.1852], ["Si", 0.125, 0.125, 0.1389], ["Si", 0.375, 0.375, 0.1389], ["Si", 0.125, 0.625, 0.1389], ["Si", 0.375, 0.875, 0.1389], ["Si", 0.625, 0.125, 0.1389], ["Si", 0.875, 0.375, 0.1389], ["Si", 0.625, 0.625, 0.1389], ["Si", 0.875, 0.875, 0.1389], ["Si", 0.9994, 0.9993, 0.0913], ["Si", 0.2459, 0.2558, 0.0922], ["Si", 0.9989, 0.4981, 0.0913], ["Si", 0.2469, 0.7523, 0.091], ["Si", 0.4992, 0.9992, 0.092], ["Si", 0.7505, 0.2499, 0.0913], ["Si", 0.4965, 0.4998, 0.0933], ["Si", 0.7469, 0.7527, 0.0921], ["Si", 0.1228, 0.3769, 0.0413], ["Si", 0.3699, 0.126, 0.049], ["Si", 0.1198, 0.8738, 0.0422], ["Si", 0.3653, 0.6167, 0.0461], ["Si", 0.622, 0.3767, 0.0474], ["Si", 0.8739, 0.1235, 0.0433], ["Si", 0.619, 0.8739, 0.043], ["Si", 0.8714, 0.6251, 0.0469], ["Si", 0.022, 0.2241, 0.9974], ["Si", 0.2336, 0.0226, 0.0004], ["Si", 0.9927, 0.7398, 0.9971], ["Si", 0.2171, 0.5303, 0.9939], ["Si", 0.4913, 0.2531, 0.0042], ["Si", 0.7717, 0.9737, 0.9987], ["Si", 0.5094, 0.7184, 0.0025], ["Si", 0.7257, 0.5215, 0.0021], ["O", 0.9123, 0.0742, 0.6149], ["O", 0.255, 0.8281, 0.6116], ["O", 0.6389, 0.3686, 0.7694], ["O", 0.7629, 0.4287, 0.8588], ["O", 0.1304, 0.1227, 0.9796], ["Hf", 0.7062, 0.2333, 0.7251], ["O", 0.7451, 0.8307, 0.6183], ["O", 0.8027, 0.7562, 0.512], ["O", 0.8454, 0.2414, 0.7742], ["O", 0.4196, 0.1853, 0.7662], ["O", 0.9746, 0.766, 0.862], ["Hf", 0.1505, 0.4581, 0.7073], ["O", 0.2301, 0.0147, 0.5524], ["O", 0.8035, 0.5558, 0.7631], ["Hf", 0.06, 0.4656, 0.58], ["O", 0.232, 0.5894, 0.8508], ["Zr", 0.3347, 0.5584, 0.5545], ["Hf", 0.6242, 0.6401, 0.7594], ["Hf", 0.6058, 0.6876, 0.6386], ["O", 0.1943, 0.2493, 0.7937], ["Hf", 0.2835, 0.201, 0.5757], ["O", 0.6058, 0.8235, 0.7777], ["O", 0.839, 0.2927, 0.6849], ["O", 0.4182, 0.7618, 0.8482], ["O", 0.7377, 0.9975, 0.9439], ["O", 0.2152, 0.5426, 0.7674], ["O", 0.6253, 0.1251, 0.4802], ["O", 0.3734, 0.2738, 0.6333], ["Hf", 0.333, 0.1612, 0.8327], ["Zr", 0.3088, 0.6915, 0.797], ["O", 0.6445, 0.6359, 0.8283], ["O", 0.7132, 0.7211, 0.6987], ["O", 0.1775, 0.8274, 0.7915], ["Hf", 0.0872, 0.9071, 0.8449], ["O", 0.5265, 0.9356, 0.8969], ["O", 0.688, 0.0846, 0.6712], ["Hf", 0.0597, 0.1789, 0.8949], ["O", 0.9459, 0.789, 0.7637], ["O", 0.5515, 0.2974, 0.6906], ["Hf", 0.0604, 0.9094, 0.7338], ["O", 0.2744, 0.5492, 0.668], ["O", 0.4426, 0.4927, 0.5056], ["O", 0.1805, 0.8177, 0.693], ["Hf", 0.7389, 0.4001, 0.5699], ["O", 0.0786, 0.4018, 0.644], ["O", 0.6184, 0.6228, 0.9872], ["O", 0.1884, 0.8013, 0.8927], ["O", 0.436, 0.7459, 0.9548], ["O", 0.0441, 0.6055, 0.6925], ["O", 0.1985, 0.3036, 0.8808], ["Hf", 0.8525, 0.8558, 0.9112], ["Hf", 0.0508, 0.014, 0.5694], ["Hf", 0.2871, 0.1692, 0.7083], ["Hf", 0.0375, 0.1898, 0.7657], ["O", 0.7579, 0.9241, 0.8488], ["Hf", 0.5392, 0.1672, 0.6384], ["O", 0.8787, 0.8696, 0.9847], ["O", 0.9767, 0.2624, 0.9463], ["O", 0.6254, 0.2937, 0.6001], ["Hf", 0.1064, 0.7267, 0.6351], ["O", 0.897, 0.3507, 0.5941], ["O", 0.5505, 0.5653, 0.6882], ["Hf", 0.505, 0.9845, 0.7596], ["O", 0.4833, 0.8232, 0.6262], ["O", 0.2396, 0.055, 0.6575], ["O", 0.4484, 0.054, 0.6941], ["Hf", 0.8473, 0.7317, 0.5757], ["O", 0.0311, 0.3966, 0.7682], ["O", 0.51, 0.4861, 0.9016], ["O", 0.1093, 0.2536, 0.7031], ["O", 0.7462, 0.3216, 0.5102], ["Hf", 0.5943, 0.1024, 0.9111], ["Hf", 0.3391, 0.8974, 0.6708], ["Hf", 0.4237, 0.4506, 0.6604], ["O", 0.4623, 0.5591, 0.6041], ["O", 0.9476, 0.055, 0.7068], ["Hf", 0.1636, 0.4283, 0.821], ["O", 0.6311, 0.6188, 0.4769], ["O", 0.6772, 0.0765, 0.7683], ["O", 0.3724, 0.3687, 0.829], ["O", 0.9563, 0.7135, 0.9412], ["O", 0.455, 0.5722, 0.7718], ["Hf", 0.3668, 0.3808, 0.9086], ["O", 0.0039, 0.8414, 0.5893], ["O", 0.9879, 0.0179, 0.7961], ["O", 0.2407, 0.5024, 0.9389], ["O", 0.4364, 0.0701, 0.5922], ["O", 0.9562, 0.6118, 0.607], ["O", 0.7082, 0.7388, 0.903], ["O", 0.5822, 0.1708, 0.9724], ["O", 0.1258, 0.1348, 0.4728], ["Zr", 0.8913, 0.6764, 0.7189], ["O", 0.3052, 0.9759, 0.9552], ["Hf", 0.3637, 0.8528, 0.9109], ["O", 0.3176, 0.233, 0.511], ["Hf", 0.8645, 0.4173, 0.8069], ["O", 0.2398, 0.4009, 0.5668], ["O", 0.9674, 0.9994, 0.5121], ["Hf", 0.0868, 0.6404, 0.8957], ["O", 0.4278, 0.0035, 0.8184], ["O", 0.4726, 0.948, 0.5081], ["O", 0.7131, 0.5912, 0.5909], ["O", 0.0102, 0.5017, 0.8517], ["O", 0.3273, 0.3653, 0.7172], ["Hf", 0.3758, 0.9053, 0.5629], ["Hf", 0.4583, 0.3773, 0.7697], ["O", 0.9832, 0.4771, 0.5164], ["Zr", 0.6775, 0.5455, 0.8976], ["O", 0.7088, 0.17, 0.8666], ["Hf", 0.8321, 0.9694, 0.6595], ["O", 0.1825, 0.0564, 0.7464], ["O", 0.3181, 0.745, 0.5195], ["O", 0.196, 0.0573, 0.8627], ["O", 0.1716, 0.6169, 0.5834], ["O", 0.4002, 0.8423, 0.7337], ["O", 0.1028, 0.1923, 0.5895], ["O", 0.772, 0.4804, 0.9521], ["O", 0.4384, 0.1986, 0.8886], ["O", 0.9684, 0.2312, 0.8402], ["Hf", 0.6067, 0.8098, 0.8482], ["O", 0.1172, 0.6412, 0.9842], ["Hf", 0.808, 0.0881, 0.8219], ["Hf", 0.979, 0.2435, 0.6474], ["O", 0.3971, 0.3296, 0.9716], ["O", 0.15, 0.6159, 0.4813], ["O", 0.9687, 0.0061, 0.8906], ["O", 0.9511, 0.8272, 0.6766]]}, "definitions": "The barrier for holes is the channel's valence edge less the insulator's, and that for electrons is the insulator's conduction edge less the channel's. By our own rule, the glass's valence edge passes over one filled level for every 20 anions, which in oxides usually puts it 0.2 to 0.7 eV under the highest, and with nitrogen can put it further. Its conduction edge passes over up to as many empty levels that are spread over fewer than ten atoms.", "run_times": ["r²SCAN and HSE06 on the channel's crystal in our DFT code (8 atoms): 26 s on 16 vCPUs (Intel Xeon).", "melt, quench and vibrations of the glass with PET-MAD, 6 runs (99 atoms): 1,699 to 2,197 s each on 4 vCPUs (AMD EPYC).", "r²SCAN relaxation of the glass in our DFT code, 6 runs (99 atoms): 256 to 1,039 s each on 16 vCPUs (AMD EPYC, Intel Xeon).", "levels of the glass in our DFT code, once with HSE06 and twice with dielectric-dependent PBE0, 6 runs (99 atoms): 452 to 1,726 s each on 16 vCPUs (AMD EPYC, Intel Xeon).", "melt and quench of the insulator on the channel with PET-MAD, 10 runs (215 atoms): 509 to 4,588 s each on 16 vCPUs (AMD EPYC, Intel Xeon).", "r²SCAN relaxation of the stack in our DFT code, 10 runs (215 atoms): 148 to 418 s each on 16 vCPUs (AMD EPYC, Intel Xeon)."]}